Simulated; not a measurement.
{"subject": "Diffusion of one Zn adatom at an A step (with a square microfacet) of Re(0001)", "series": ["Adatoms at an A step (with a square microfacet) of Re(0001), in which the adatom changes", "Zn adatoms at an A step (with a square microfacet) of metals' close-packed faces, in which the substrate's metal changes"], "substrate": "The cell has Re₁₀₈ and one adatom, in 8.25 × 19.58 Å at 90°, and is 24.9 Å high. It was cut from the hcp crystal (a = 2.752 Å in r²SCAN+rVV10, and r²SCAN+rVV10's c/a of 1.618), with close-packed rows along x, and its lowest 54 atoms are held. The slab is the vicinal (1 0 -1 8) face, whose straight steps have no kinks and lie only four or five rows apart. The clean slab was relaxed in each semilocal method, also from one random shake, which found nothing lower by over 0.02 eV. No other reconstruction was tried, whatever the real face does.", "method": {"r²SCAN+rVV10": "Plane-wave PAW in the DFT code, with a cutoff of 450 eV (the middle of a smooth one), 4 × 2 k-points shifted off Γ, Gaussian smearing of 0.15 eV extrapolated to zero, and a dipole correction. Sites and saddles were run without spin, unless a test of each found a lower magnetic state. Each site and saddle is converged to 0.03 eV/Å on DFT's own forces, and each saddle's DFT curvature along its path is negative or nearly zero, unless a doubt says otherwise. Forces had an SCF tolerance of 1e-6 eV an atom, which is looser than the default. Each energy had the default, and the program's search for lower electronic states.", "PBEsol": "Converged in the same way at its own lattice constant (-0.0%), with a cutoff of 420 eV. Its points began at r²SCAN+rVV10's, and it had no search of its own for other sites or paths.", "RPBE": "Converged in the same way at its own lattice constant (+1.2%), with a cutoff of 420 eV. Its points began at r²SCAN+rVV10's, and it had no search of its own for other sites or paths.", "search": "The learned potential PET-MAD-S v1.6.0, corrected to this case's 44 r²SCAN+rVV10 points, proposed the structures. From 18 unlike places it found 10 sites and traced 5 paths between sites, and 3 exchanges with one surface atom, of which DFT followed the lowest if it came within about 0.6 eV of the hops. Every energy here is DFT's, but which sites a saddle joins, and the stability of each point in other directions, rest on that corrected potential.", "left_out": "The energies have no zero-point or thermal part, and no spin–orbit coupling. The cell is neutral, and the surface has no defects but those named."}, "known_errors": ["Against 5 measured barriers along steps, r²SCAN+rVV10's median error is 35% (0.27 eV), and against 10 measured Ehrlich–Schwoebel barriers it is 0.15 eV (120% of their mean size), with 0.68 eV the worst. PBEsol's are 39% and 136%, and RPBE's 30% and 98%. Always guessing the median measured value would err by 18% and 0.05 eV (44%), so both miss our marks. It was noticed afterwards that one measured descent probably counts from a trap at the step's brink. Counted so, r²SCAN+rVV10's median error falls to 0.10 eV (85%), which still misses. Real steps have kinks, at which descent can be easier. On flat faces, mostly of metals, r²SCAN+rVV10's barriers have a median error of 26% against 87 measurements, which misses our mark of 20%.", "Against 26 measured adsorption energies of metal atoms, nearly all on metals, r²SCAN+rVV10's median error is 26% (0.53 eV; always guessing the measured median gives 15%), and it binds too strongly in 21. That misses our mark of 10%.", "A harder search from other starts, begun on another potential, was made for 7 random cases of this sort (1 slower one had not ended, and may do worse). It changed none of 27 barriers by over 0.03 eV, and 1 more had a value in only one of the searches. Rearranged structures are only met by chance, and it met one over 0.1 eV below the usual search's lowest in none of those cases.", "In 4 random cases at steps, one more layer with a finer k-mesh and more vacuum changed barriers by a mean of 0.02 eV (4% of their mean size) and at most 0.05 eV, and adsorption energies by a mean of 0.01 eV (1% or less of their mean size) and at most 0.01 eV. It changed one case's Ehrlich–Schwoebel barriers by more, from +0.09 to -0.06 eV by a hop, and from -0.07 to -0.16 by exchange. Wider terraces weren't tried. "], "meanings": "An adsorption energy is from the clean slab and the free atom, and is negative where the atom binds. The terrace's hop runs along the step, between the first and second rows behind the edge's own. A barrier for descending counts from the lowest site at the brink, or from the terrace's if the brink has none. An Ehrlich–Schwoebel barrier is the descent's saddle less that of the terrace's hop. In an exchange the adatom takes the place of an atom of the edge, and pushes it out to the step's foot. Exchange on the terrace and along the foot isn't covered, though on some (100) faces it is the terrace's easier move.", "energies_eV": {"barrier for hopping on the terrace": {"r²SCAN+rVV10": 0.126, "PBEsol": 0.112, "RPBE": 0.095}, "barrier for hopping along the step's foot": {"r²SCAN+rVV10": 0.528, "PBEsol": 0.512, "RPBE": 0.414}, "barrier for descending by a hop": {"r²SCAN+rVV10": 0.288, "PBEsol": 0.272, "RPBE": 0.157}, "Ehrlich–Schwoebel barrier, by a hop": {"PBEsol": 0.154, "RPBE": 0.048}, "barrier for descending by exchange": {"r²SCAN+rVV10": 0.75, "PBEsol": 0.871, "RPBE": 0.866}, "Ehrlich–Schwoebel barrier, by exchange": {"PBEsol": 0.753, "RPBE": 0.757}, "energy at the step's foot, from the terrace": {"RPBE": -0.549}, "adsorption energy at the step's foot": {"r²SCAN+rVV10": -2.588, "PBEsol": -2.483, "RPBE": -1.598}}, "agreement_between_methods": ["The barrier for hopping along the step's foot spans 0.114 eV among these 3 methods, or 24% of their mean size.", "The adsorption energy at the step's foot spans 0.990 eV among these 3 methods, or 45% of their mean size.", "Of descent by a hop and descent by exchange, descent by a hop is lower in r²SCAN+rVV10, PBEsol and RPBE.", "They agree on the sign of each energy that more than one of them gives."], "rates_per_second": {"about": "At 25, 100, 250 and 400 °C, for crossing one copy of that saddle from the site that its barrier counts from, by transition-state theory with no tunnelling or recrossing. Every method takes r²SCAN+rVV10's prefactors, which treat the adatom alone, on a held slab, as a quantum harmonic oscillator. The prefactors haven't been checked against measurements, and an error of 0.1 eV in a barrier changes a rate 49-fold at 25 °C and 5.6-fold at 400 °C.", "hopping on the terrace": {"prefactor": "2.0e12, 2.0e12, 2.0e12, 2.0e12 (from vibrations of 2.4, 2.5 and 5.3 THz at the site, and 2.9 and 5.3 THz across the saddle)", "note": "The barrier is under 3 kT from 100 °C in RPBE, and from 250 °C in r²SCAN+rVV10 and PBEsol. The motion is then no longer by separate hops, and the rate is only a scale.", "r²SCAN+rVV10": "1.5e10, 4.0e10, 1.2e11, 2.3e11", "PBEsol": "2.6e10, 6.3e10, 1.7e11, 2.9e11", "RPBE": "5.1e10, 1.1e11, 2.5e11, 4.0e11", "fastest_over_slowest": "3.3, 2.6, 2, 1.7"}, "hopping along the step's foot": {"prefactor": "5.9e12, 5.9e12, 5.8e12, 5.8e12 (from vibrations of 3.7, 4.1 and 5.1 THz at the site, and 2.5 and 5.4 THz across the saddle)", "r²SCAN+rVV10": "7.0e3, 4.3e5, 4.8e7, 6.5e8", "PBEsol": "1.3e4, 7.1e5, 6.8e7, 8.5e8", "RPBE": "6.0e5, 1.5e7, 6.0e8, 4.6e9", "fastest_over_slowest": "85, 35, 13, 7.1"}, "descending by a hop": {"prefactor": "2.4e12, 2.4e12, 2.4e12, 2.4e12 (from vibrations of 2.4, 2.4 and 5.2 THz at the site, and 2.5 and 4.7 THz across the saddle)", "note": "The barrier is under 3 kT from 400 °C in RPBE. The motion is then no longer by separate hops, and the rate is only a scale.", "r²SCAN+rVV10": "3.3e7, 3.1e8, 4.1e9, 1.7e10", "PBEsol": "6.2e7, 5.2e8, 5.8e9, 2.2e10", "RPBE": "5.4e9, 1.8e10, 7.5e10, 1.6e11", "fastest_over_slowest": "1.6e2, 59, 18, 9.6"}, "descending by exchange": {"prefactor": "2.0e12, 2.0e12, 2.0e12, 2.0e12 (assumed to be that for hopping on the terrace, so these rates may be tenfold off or more)", "r²SCAN+rVV10": "4.3e-1, 1.5e2, 1.2e5, 4.9e6", "PBEsol": "3.9e-3, 3.5e0, 8.3e3, 6.1e5", "RPBE": "4.7e-3, 4.1e0, 9.2e3, 6.7e5", "fastest_over_slowest": "1.1e2, 43, 15, 8.1"}}, "sites_and_saddles_in_r²SCAN+rVV10": {"terrace site": {"nearest_neighbours_A": "3 Re at 2.61", "distance_beyond_the_edge's_row_A": -3.88, "height_over_the_edge's_row_A": 2.16, "most_displaced_atom_of_the_slab": "Re, by 0.06 Å", "adatom's_Bader_charge_e": 0.14, "adatom's_Hirshfeld_moment_muB": 0.0, "change_in_the_work_function_eV": -0.22, "atoms_around_the_adatom_A": "Zn 0.00 0.00 0.00; Re 0.00 2.02 -1.65; Re 1.41 -0.38 -2.16; Re -1.41 -0.38 -2.16; Re 2.75 1.97 -1.70; Re -2.75 1.97 -1.70; Re 0.00 -2.66 -2.75"}, "saddle on the terrace": {"energy_over_the_terrace_site_eV": 0.126, "nearest_neighbours_A": "2 Re at 2.54", "distance_beyond_the_edge's_row_A": -3.44, "height_over_the_edge's_row_A": 2.2, "most_displaced_atom_of_the_slab": "Re, by 0.07 Å", "adatom's_Bader_charge_e": 0.15, "adatom's_Hirshfeld_moment_muB": 0.0, "change_in_the_work_function_eV": -0.23, "adatom's_rough_share_of_the_motion_along_the_path": 0.98, "atoms_around_the_adatom_A": "Zn 0.00 0.00 0.00; Re -0.80 1.60 -1.80; Re 0.65 -0.82 -2.32; Re 1.97 1.53 -1.80; Re -2.13 -0.77 -2.30; Re 0.60 3.86 -1.36; Re 3.37 -0.77 -2.33"}, "site at the brink": {"energy_over_the_terrace_site_eV": 0.005, "nearest_neighbours_A": "1 Re at 2.61, 2 Re at 2.63", "distance_beyond_the_edge's_row_A": -1.43, "height_over_the_edge's_row_A": 2.12, "most_displaced_atom_of_the_slab": "Re, by 0.08 Å", "adatom's_Bader_charge_e": 0.12, "adatom's_Hirshfeld_moment_muB": 0.0, "change_in_the_work_function_eV": -0.18, "atoms_around_the_adatom_A": "Zn 0.00 0.00 0.00; Re 0.00 1.96 -1.73; Re 1.41 -0.45 -2.18; Re -1.41 -0.45 -2.18; Re 2.73 1.87 -1.74; Re -2.73 1.87 -1.74; Re 0.00 -2.74 -2.71"}, "saddle of the descent by a hop": {"energy_over_the_terrace_site_eV": 0.293, "nearest_neighbours_A": "2 Re at 2.59", "distance_beyond_the_edge's_row_A": 0.82, "height_over_the_edge's_row_A": 2.03, "most_displaced_atom_of_the_slab": "Re, by 0.06 Å", "adatom's_Bader_charge_e": 0.1, "adatom's_Hirshfeld_moment_muB": 0.0, "change_in_the_work_function_eV": -0.15, "adatom's_rough_share_of_the_motion_along_the_path": 0.99, "atoms_around_the_adatom_A": "Zn 0.00 0.00 0.00; Re -1.42 -0.36 -2.14; Re 1.42 -0.36 -2.14; Re 0.00 -2.64 -2.63; Re -1.39 1.72 -3.72; Re 1.39 1.72 -3.72; Re 0.00 -0.63 -4.31"}, "saddle of the descent by exchange": {"energy_over_the_terrace_site_eV": 0.755, "nearest_neighbours_A": "1 Re at 2.57, 1 Re at 2.60, 1 Re at 2.63, 1 Re at 2.68", "distance_beyond_the_edge's_row_A": -0.43, "height_over_the_edge's_row_A": 1.16, "most_displaced_atom_of_the_slab": "Re, by 1.78 Å, with its neighbours 1 Re at 2.43, 1 Re at 2.44, 1 Re at 2.51, 1 Zn at 2.57, 1 Re at 2.66 Å", "adatom's_Bader_charge_e": 0.01, "adatom's_Hirshfeld_moment_muB": 0.0, "change_in_the_work_function_eV": 0.01, "adatom's_rough_share_of_the_motion_along_the_path": 0.35, "atoms_around_the_adatom_A": "Zn 0.00 0.00 0.00; Re 1.37 1.97 -0.93; Re -1.25 -1.75 -1.46; Re -2.35 0.60 -1.03; Re 1.57 -1.61 -1.45; Re -1.20 0.35 -3.20; Re 1.53 0.41 -3.07; Re 3.34 0.54 -0.97; Re -0.03 2.80 -2.73; Re 0.18 -1.92 -3.69"}, "site at the step's foot": {"nearest_neighbours_A": "2 Re at 2.62, 2 Re at 2.68, 1 Re at 2.79", "distance_beyond_the_edge's_row_A": 2.25, "height_over_the_edge's_row_A": 0.1, "most_displaced_atom_of_the_slab": "Re, by 0.10 Å", "adatom's_Bader_charge_e": 0.1, "adatom's_Hirshfeld_moment_muB": 0.0, "change_in_the_work_function_eV": -0.03, "atoms_around_the_adatom_A": "Zn 0.00 0.00 0.00; Re -1.47 -0.09 -2.17; Re 1.47 -0.09 -2.16; Re -1.40 -2.21 -0.58; Re 1.40 -2.21 -0.58; Re 0.00 2.18 -1.74; Re 0.00 -2.47 -2.75; Re -2.75 2.23 -1.79; Re 2.75 2.23 -1.79"}, "saddle along the step's foot": {"energy_over_the_terrace_site_eV": -0.214, "nearest_neighbours_A": "1 Re at 2.51, 1 Re at 2.70, 2 Re at 2.91", "distance_beyond_the_edge's_row_A": 2.72, "height_over_the_edge's_row_A": 0.13, "most_displaced_atom_of_the_slab": "Re, by 0.14 Å", "adatom's_Bader_charge_e": 0.17, "adatom's_Hirshfeld_moment_muB": 0.0, "change_in_the_work_function_eV": -0.07, "adatom's_rough_share_of_the_motion_along_the_path": 0.98, "atoms_around_the_adatom_A": "Zn 0.00 0.00 0.00; Re 0.00 -0.58 -2.44; Re 0.00 -2.60 -0.72; Re -1.37 1.75 -1.89; Re 1.37 1.75 -1.89; Re 2.76 -0.54 -2.31; Re -2.76 -0.54 -2.31; Re -2.75 -2.61 -0.74; Re 2.75 -2.61 -0.74"}}, "clean_surface": {"work_function_eV": {"r²SCAN+rVV10": 4.76, "PBEsol": 4.76, "RPBE": 4.5}}, "free_atom": {"moment_muB": {"r²SCAN+rVV10": 0.0, "PBEsol": 0.0, "RPBE": 0.0}}, "run_times": ["r²SCAN+rVV10 relaxation of a bulk metal in the DFT code (2 atoms): 15 s on 8 vCPUs (AMD EPYC).", "r²SCAN+rVV10 relaxation of a clean slab (108 atoms): 1,430 s on 16 vCPUs (Intel Xeon).", "search for sites and paths on the learned potential PET-MAD-S v1.6.0 (109 atoms): 583 s on 8 vCPUs (Intel Xeon).", "r²SCAN+rVV10 single points that steer the search in the DFT code, 5 runs (109 atoms): 14 to 23 s each on one H100.", "search for sites and paths on the learned potential PET-MAD-S v1.6.0, corrected to the DFT points so far, 4 runs (109 atoms): 300 to 471 s each on 8 vCPUs (Intel Xeon).", "r²SCAN+rVV10 points that settle a minimum, and its search for lower states, in the DFT code, 4 runs (109 atoms): 65 to 94 s each on one H100.", "r²SCAN+rVV10 points that settle a saddle, and its search for lower states, in the DFT code, 4 runs (109 atoms): 70 to 96 s each on one H100.", "r²SCAN+rVV10 single point of a clean slab, with the search for lower states, in the DFT code (108 atoms): 2,062 s on 16 vCPUs (Intel Xeon).", "r²SCAN+rVV10 states of a free atom in the DFT code (1 atoms): 23 s on 8 vCPUs (AMD EPYC).", "r²SCAN+rVV10 single points for the adatom's vibrations in the DFT code, 6 runs (109 atoms): 31 to 47 s each on one H100.", "PBEsol relaxation of a bulk metal in the DFT code (2 atoms): 9 s on 8 vCPUs (AMD EPYC).", "PBEsol relaxation of a clean slab, 2 runs (108 atoms): 100 to 880 s each on 16 vCPUs (Intel Xeon 6975P-C).", "PBEsol single point of a clean slab, with the search for lower states, in the DFT code (108 atoms): 758 s on 16 vCPUs (Intel Xeon).", "PBEsol states of a free atom in the DFT code (1 atoms): 11 s on 8 vCPUs (AMD EPYC).", "PBEsol points that settle a minimum, and its search for lower states, in the DFT code, 3 runs (109 atoms): 35 to 47 s each on one H100.", "PBEsol points that settle a saddle, and its search for lower states, in the DFT code, 4 runs (109 atoms): 39 to 57 s each on one H100.", "RPBE relaxation of a bulk metal in the DFT code (2 atoms): 8 s on 8 vCPUs (AMD EPYC).", "RPBE relaxation of a clean slab, 2 runs (108 atoms): 94 to 1,008 s each on 16 vCPUs (Intel Xeon, Intel Xeon 6975P-C).", "RPBE single point of a clean slab, with the search for lower states, in the DFT code (108 atoms): 627 s on 16 vCPUs (Intel Xeon).", "RPBE states of a free atom in the DFT code (1 atoms): 7 s on 8 vCPUs (AMD EPYC).", "RPBE points that settle a minimum, and its search for lower states, in the DFT code, 3 runs (109 atoms): 47 to 62 s each on one H100.", "RPBE points that settle a saddle, and its search for lower states, in the DFT code, 4 runs (109 atoms): 54 to 69 s each on one H100."]}